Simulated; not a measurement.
{"formula": "Sc3PtZn", "space_group": "Cmcm", "property": "relaxed structure and formation energy", "method": {"name": "r²SCAN", "program": "dft", "known_error": "On alloys and other crystals with few anions or none in our tests, it missed measured formation enthalpies by 0.05 eV per atom and volumes by 1.5% on average. Its competing phases and elements may have used any of our builds. Put on one zero, their energies agreed within 0.13 meV per atom in nine of ten, but about one magnetic run in fifty ended in another state."}, "notes": ["A learned potential took the relaxation's first steps, and DFT finished it. No distortion of lower symmetry was looked for, except any that an order of spins or orbitals brings, so the crystal may be unstable against one.", "The values with spin–orbit coupling rest on a further run, with no atom moved and the spins started along c. All the others leave it out.", "The hull is built from a list of measured and predicted phases of these elements, in the same method. Most of those were relaxed by a learned potential and then loosely by DFT, which in a few left the potential's cell as it was.", "In our tests the cohesive energies of 22 transition metals missed by 0.4 eV per atom on average, and a compound carries its elements' errors in proportion.", "The states at the Fermi level are averaged over about 0.1 eV.", "A label such as Sc1 counts that element's sites, in the structure's order.", "The formation energy is relative to hcp Sc (ferromagnetic in r²SCAN, unlike the real metal; the moments lower that metal by about 40 meV per Sc atom), fcc Pt and hcp Zn.", "Our list of phases has no other structure of this formula, so none was compared.", "r²SCAN can give a metal moments that are too large, or that the real one lacks, and can choose the wrong order."], "caution": "Some of these results are doubtful; see the notes after them.", "values": {"formation_energy_eV_per_atom": -0.703, "energy_above_hull_meV_per_atom": 88, "cohesive_energy_eV_per_atom": 4.55, "band_gap_eV": 0.0, "states_at_fermi_level_per_eV_per_atom": 0.64, "unenhanced_sommerfeld_coefficient_mJ_per_K2_per_mol_of_atoms": 1.52, "density_g_per_cm3": 6.8, "volume_Å3_per_atom": 19.31, "magnetic_order": "antiferromagnetic", "kind_of_order_is_decided_in_this_method": false, "net_moment_μB_per_formula_unit": 0.0, "formation_energy_with_spin_orbit_eV_per_atom": -0.699, "band_gap_with_spin_orbit_eV": 0.0, "states_at_fermi_level_with_spin_orbit_per_eV_per_atom": 0.65, "dimensions_of_bonding": 3, "is_polar": false, "nearest_neighbours_Å": {"Sc–Zn": 2.82, "Sc–Pt": 2.83}, "neighbours": {"Sc1": "2 Zn at 2.83 Å, 2 Pt at 2.89 Å and 9 Sc at 3.24 to 3.31 Å", "Sc2": "4 Pt (2 at 2.83 and 2 at 2.84 Å), 4 Zn (2 at 2.89 and 2 at 2.90 Å) and 6 Sc (1 at 3.28, 1 at 3.29 and 4 at 3.31 Å)", "Sc3": "2 Zn at 2.82 Å, 2 Pt at 2.87 Å and 9 Sc at 3.25 to 3.31 Å", "Pt": "8 Sc at 2.83 to 2.89 Å and 5 Zn at 3.31 Å", "Zn": "8 Sc at 2.82 to 2.90 Å and 5 Pt at 3.31 Å"}, "lowest_mixture_of_other_formulas": [{"formula": "Sc2Pt", "space_group": "Pnma", "share_of_atoms": 0.6, "formation_energy_eV_per_atom": -1.047, "structure_is_from": "the Materials Project"}, {"formula": "ScZn", "space_group": "Pm-3m", "share_of_atoms": 0.4, "formation_energy_eV_per_atom": -0.407, "structure_is_from": "the Materials Project"}], "energy_above_that_mixture_meV_per_atom": 88}, "structure": {"cell": {"a": 4.677, "b": 17.65, "c": 4.678}, "sites": [["Sc", "4c", 0, 0.0634, 0.25], ["Sc", "4c", 0, 0.2498, 0.25], ["Sc", "4c", 0, 0.4354, 0.25], ["Pt", "4c", 0, 0.6593, 0.25], ["Zn", "4c", 0, 0.8465, 0.25]], "relaxed_in": "r²SCAN", "before_relaxation": {"source": "a calculated one from the Alexandria database", "space_group": "Cmcm", "cell": {"a": 4.67, "b": 18.006, "c": 4.661}, "sites": [["Sc", "4c", 0, 0.0636, 0.25], ["Sc", "4c", 0, 0.25, 0.25], ["Sc", "4c", 0, 0.4348, 0.25], ["Pt", "4c", 0, 0.6601, 0.25], ["Zn", "4c", 0, 0.8458, 0.25]]}}, "notes_on_the_results": {"notes": ["The magnetic order is undecided, since the lowest states are too close to rank with confidence."]}, "run_times": {"relaxation_and_ground_state": ["The learned potential PET-MAD, first guess at the structure, which DFT may not use (10 atoms): 13 s on 4 vCPUs (AMD EPYC).", "r²SCAN single point, 2 runs (10 atoms): 8 s (280 k-points, light settings) and 10 s (48 k-points, spin-polarised) on 4 vCPUs (AMD EPYC).", "r²SCAN single point, 19 runs (spin-polarised): from 9 s (10 atoms, 280 k-points, light settings) to 59 s (20 atoms, 144 k-points, light settings) on 16 vCPUs, summing to 8.4 min.", "r²SCAN relaxation, 2 runs (spin-polarised): 17 s (10 atoms, 224 k-points, 5 steps) and 1.9 min (20 atoms, 280 k-points, 4 steps) on 16 vCPUs.", "r²SCAN single point, 7 runs (spin-polarised, light settings): from 31 s (10 atoms, 280 k-points) to 79 s (20 atoms, 144 k-points) on 16 vCPUs (AMD EPYC), summing to 6.5 min.", "r²SCAN single point with band energies (20 atoms, 280 k-points, bands at 138 k-points, spin-polarised): 74 s on 16 vCPUs (Intel Xeon).", "r²SCAN single point with density of states (20 atoms, 50 k-points, 400-point k-mesh for the density of states, spin-polarised): 27 s on 16 vCPUs (AMD EPYC).", "r²SCAN+SOC single point with density of states (20 atoms, 50 k-points, 400-point k-mesh for the density of states): 2.0 min on 16 vCPUs (AMD EPYC).", "Together these used 5.6 vCPU-hours."]}}